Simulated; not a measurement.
{"title": "H₂Se(g) → SeH* + H*, at two bonded surface atoms (bare In and bare As) on InAs(110)", "sort": "dissociative adsorption", "process": "epitaxy on InAs from the vapour, or its doping, pretreatment or contamination", "equation": "H₂Se(g) → SeH* + H*", "surface": "InAs(110): unreconstructed, and the face of cleavage rather than the usual one of growth. It is clean. The site is two bonded surface atoms (In and As), which are bare. In the equation, * marks a group on the surface.", "molecules": ["hydrogen selenide"], "series": [{"series": "dissociative adsorption, as the reaction changes (crystal: InAs; face: (110); cover of the other sites: none; at two bonded surface atoms (bare In and bare As))", "what_changes": "the reaction", "here": "H₂Se(g) → SeH* + H*"}, {"series": "dissociative adsorption, as the crystal changes (reaction: H₂Se(g) → SeH* + H*; face: (110); cover of the other sites: none; site: two bonded surface atoms)", "what_changes": "the crystal", "here": "InAs, at two bonded surface atoms (bare In and bare As)"}], "method": {"slab": "The slab has 5 atomic layers, and was built at the bulk's r²SCAN+rVV10 lattice constants. Its lowest layer is held, as is the underside's ending of H. The top's reconstruction and cover were chosen, and weren't tested against others. For this record DFT relaxed all but the 24 held atoms of the slab's 72 (In₃₀As₃₀H₁₂), in a periodic cell of 12.90 by 12.17 Å at 90° (1.57 nm²) that is 25 Å high.", "dft": "Plane-wave PAW DFT in our DFT code, with a cutoff of 510 eV (around which the plane waves fade out), a 2×2 mesh of k-points shifted from Γ by 0.5 and 0.5 of a step, Gaussian smearing of 0.02 eV and a dipole correction. Each gas is one molecule in a box, at the same cutoff. Structures were converged on r²SCAN+rVV10's own forces, to 0.03 eV/Å unless a doubt says otherwise, by our optimiser, in which a learned potential only chooses the next point. Each energy is then a single point with a search for lower electronic states, magnetic ones included. The values in HSE06-D3(BJ), rev-vdW-DF2, RPBE and ωB97M-V are such single points on r²SCAN+rVV10's structures, and not those methods' own minima or saddles. RPBE has no dispersion term, so can put a state that dispersion binds, as it does a large adsorbed molecule, far too high.", "search": "Paths were searched with the potential PET-MAD (PET-MAD-S 1.6, learned from r²SCAN without spin), with D3(BJ) added. From 2 choices of reacting atoms it relaxed 100 poses with the bonds half made, tried to climb from 16 of them to saddles, and drove the bonds from 10 other starts, and found 13 paths, repeats included. The choices were of these sorts: SeH goes to the In atom and H to the As atom; SeH goes to the As atom and H to the In atom. 3 of the lowest paths were then tried in DFT. The record gives one that runs downhill from the gas if there is one, and otherwise the lowest, preferring those without side reactions. Each saddle has a negative curvature in DFT, and was followed down on both sides. A lower path, or another reaction altogether, may exist. Any barrier between the gas and the path's start wasn't searched for in DFT.", "zero_point_terms": "They are harmonic, from the vibrations of 9 atoms at and around the reacting bonds, with all the others held. Each is for r²SCAN+rVV10's own states, and needn't suit a method whose value is between others.", "warnings": "The optimiser's points go through the program's interface for dynamics, which can warn of a trajectory's energy whenever the search jumps to an unrelated structure. A real change of electronic state at a given structure shows against its single point, and is then listed as a doubt."}, "known_errors": ["This sort of step missed our check against measurements. Against 3 measured activation energies of hydrides' and HCl's sticking on Si(001) and Ge(001), with zero-point terms added and the lowest of our mechanisms for each, r²SCAN+rVV10 was off by 0.33 eV on average (98% of their mean size), and too low in each. On the same structures the error was 0.26 eV (77%) in HSE06-D3(BJ), 0.21 eV (62%) in rev-vdW-DF2, 0.19 eV (57%) in RPBE. An apparent activation energy of sticking is only a rough measure of the saddle's energy from the gas.", "In 94 random steps of this kind, a second search with two to four times the tries found a path more than 0.1 eV lower, or one with no barrier, in 6, where barriers averaged 1.0 eV. Six slower ones hadn't ended, and neither search can find a mechanism that wasn't among its routes.", "On our structures, mostly of non-metals, VASP's single points repeated 133 of r²SCAN+rVV10's barriers to 0.008 eV on average (1% of their mean size), and 159 reaction energies to 0.012 eV (1%). A finer k-mesh moved such values by under 0.01 eV on average (under 1%), and by 0.17 eV at most.", "Energies are electronic ones, extrapolated to no smearing, with no zero-point, thermal or entropy terms and no spin–orbit coupling. They hold for this slab and coverage, and the slab's size wasn't varied for this case."], "reacting_bonds": {"site_and_mechanism": "SeH goes to the In atom and H to the As atom", "bonds_to_form": ["Se73–In8", "H74–As4"], "bonds_to_break": ["Se73–H74"]}, "outcome": "One saddle was found on the path.", "values": [{"quantity": "barrier", "definition": "The energy of the saddle less that of the adsorbed complex. The path itself starts 0.06 eV above the latter, and no barrier between those two was calculated.", "eV": {"r²SCAN+rVV10": 0.76, "HSE06-D3(BJ)": 0.84, "rev-vdW-DF2": 0.76, "RPBE": 0.72, "ωB97M-V": 0.96}, "agreement": "The slab's 4 methods with dispersion span 0.20 eV, or 26% of r²SCAN+rVV10's value.", "zero_point_term_to_add_eV": {"r²SCAN+rVV10": -0.07}}, {"quantity": "saddle's energy from the gas", "definition": "The energy of the saddle less that of the reactants apart. It's negative where the saddle lies below the gas's level.", "eV": {"r²SCAN+rVV10": -0.07, "HSE06-D3(BJ)": -0.12, "rev-vdW-DF2": 0.03, "RPBE": 0.45, "ωB97M-V": 0.24}, "agreement": "The slab's 4 methods with dispersion disagree on the sign, and span 0.36 eV. RPBE, without dispersion, has the opposite sign to r²SCAN+rVV10.", "zero_point_term_to_add_eV": {"r²SCAN+rVV10": -0.03}}, {"quantity": "reverse barrier", "definition": "The energy of the saddle less that of the path's end.", "eV": {"r²SCAN+rVV10": 1.0, "HSE06-D3(BJ)": 1.08, "rev-vdW-DF2": 0.94, "RPBE": 0.95, "ωB97M-V": 1.33}, "agreement": "The slab's 4 methods with dispersion span 0.39 eV, or 39% of r²SCAN+rVV10's value.", "zero_point_term_to_add_eV": {"r²SCAN+rVV10": -0.07}}, {"quantity": "adsorption energy", "definition": "The energy of the adsorbed complex less that of the reactants apart. It's negative where the gas binds, before it reacts. Only places near the reacting sites were searched.", "eV": {"r²SCAN+rVV10": -0.84, "HSE06-D3(BJ)": -0.96, "rev-vdW-DF2": -0.74, "RPBE": -0.26, "ωB97M-V": -0.72}, "agreement": "The slab's 4 methods with dispersion agree on the sign, and span 0.24 eV, or 29% of r²SCAN+rVV10's value. RPBE, without dispersion, has the same sign as r²SCAN+rVV10.", "zero_point_term_to_add_eV": {"r²SCAN+rVV10": 0.04}}, {"quantity": "reaction energy", "definition": "The energy of the path's end less that of the reactants apart. It's negative where the step releases energy. The product is the minimum in which this path ends, and may not be the lowest.", "eV": {"r²SCAN+rVV10": -1.07, "HSE06-D3(BJ)": -1.21, "rev-vdW-DF2": -0.92, "RPBE": -0.5, "ωB97M-V": -1.09}, "agreement": "The slab's 4 methods with dispersion agree on the sign, and span 0.29 eV, or 27% of r²SCAN+rVV10's value. RPBE, without dispersion, has the same sign as r²SCAN+rVV10.", "zero_point_term_to_add_eV": {"r²SCAN+rVV10": 0.04}}], "rate_constants": {"about": "log₁₀ of rates in s⁻¹ over one saddle at one site, by harmonic transition-state theory. Each takes its method's energies, and r²SCAN+rVV10's quantum vibrations of the atoms that the zero-point terms cover, with those under 50 cm⁻¹ raised to that. The spread is that of the methods with dispersion. It isn't the whole error, since tunnelling, other paths, anharmonic motion and the other atoms' entropy are left out. None is given where a barrier is too low for the theory, or from a molecule that the method binds by under 3kT. They haven't been checked against measurements, and aren't rates of growth or etching.", "tables": [{"of": "From the gas over the saddle. It's for a free site and an ideal gas at 1 Torr, and holds while adsorbed molecules mostly desorb again. None is given where they would mostly fill the site.", "rates": [{"celsius": 400, "log10_per_second": {"r²SCAN+rVV10": 2.8, "HSE06-D3(BJ)": 3.2, "rev-vdW-DF2": 2.0, "RPBE": -1.2, "ωB97M-V": 0.4}, "spread_in_decades": 2.8}, {"celsius": 550, "log10_per_second": {"r²SCAN+rVV10": 2.8, "HSE06-D3(BJ)": 3.1, "rev-vdW-DF2": 2.1, "RPBE": -0.5, "ωB97M-V": 0.8}, "spread_in_decades": 2.3}, {"celsius": 700, "log10_per_second": {"r²SCAN+rVV10": 2.8, "HSE06-D3(BJ)": 3.0, "rev-vdW-DF2": 2.2, "RPBE": 0.0, "ωB97M-V": 1.1}, "spread_in_decades": 1.9}]}, {"of": "From the adsorbed complex over the saddle. The molecule can desorb instead, so this doesn't rank gases by how readily they react.", "rates": [{"celsius": 400, "log10_per_second": {"r²SCAN+rVV10": 7.6, "HSE06-D3(BJ)": 7.0, "rev-vdW-DF2": 7.5, "RPBE": 7.9, "ωB97M-V": 6.1}, "spread_in_decades": 1.5}, {"celsius": 550, "log10_per_second": {"r²SCAN+rVV10": 8.5, "HSE06-D3(BJ)": 8.1, "rev-vdW-DF2": 8.5, "RPBE": 8.8, "ωB97M-V": 7.3}, "spread_in_decades": 1.2}, {"celsius": 700, "log10_per_second": {"r²SCAN+rVV10": 9.2, "HSE06-D3(BJ)": 8.8, "rev-vdW-DF2": 9.2, "RPBE": null, "ωB97M-V": 8.2}, "spread_in_decades": 1.0}]}, {"of": "Backwards from the path's end over the saddle.", "rates": [{"celsius": 400, "log10_per_second": {"r²SCAN+rVV10": 5.7, "HSE06-D3(BJ)": 5.1, "rev-vdW-DF2": 6.1, "RPBE": 6.0, "ωB97M-V": 3.2}, "spread_in_decades": 2.9}, {"celsius": 550, "log10_per_second": {"r²SCAN+rVV10": 7.0, "HSE06-D3(BJ)": 6.5, "rev-vdW-DF2": 7.3, "RPBE": 7.3, "ωB97M-V": 5.0}, "spread_in_decades": 2.3}, {"celsius": 700, "log10_per_second": {"r²SCAN+rVV10": 7.9, "HSE06-D3(BJ)": 7.5, "rev-vdW-DF2": 8.2, "RPBE": 8.1, "ωB97M-V": 6.2}, "spread_in_decades": 2.0}]}]}, "states": {"about": "All of these are r²SCAN+rVV10's, unless a key names another method. An atom's number is its place in the cell, and a bonded neighbour is any atom within about 1.3 times the sum of the covalent radii, which at a saddle can be a mere contact. Energies count from the surface before the step, with any arriving gas far away. An imaginary wavenumber is from DFT's curvature along a direction that the optimiser's model gave, so its size is a lower limit. Stiff vibrations are the harmonic ones above 1300 cm⁻¹, of the atoms around the reacting bonds alone. A slab's gap and edges are those of the whole thin slab at its k-points, surface states and underside included, so they aren't the material's own. Those points omit Γ, so they can overstate even the slab's gap, and serve only to compare states. Where a molecule has no bound empty level, its LUMO is a state of its box. The dipole is the whole cell's, and is positive where its positive end is on top.", "in_order": [{"state": "the surface before the step", "is": "a minimum", "bonded_neighbours_Å": {"As4": "In7 2.61, In8 2.61, In16 2.65", "In8": "As20 2.60, As5 2.61, As4 2.61"}, "bader_charges_e": {"As4": -0.68, "In8": 0.74}, "gap_eV": {"r²SCAN+rVV10": 1.79, "HSE06-D3(BJ)": 2.13}, "band_edges_from_the_vacuum_eV": {"r²SCAN+rVV10": {"highest_filled": -5.36, "lowest_empty": -3.57}, "HSE06-D3(BJ)": {"highest_filled": -5.51, "lowest_empty": -3.38}}, "dipole_e_Å": 0.12}, {"state": "the arriving gas", "is": "a molecule of H₂Se", "lengths_Å": {"Se73–H74": 1.46}, "stiff_vibrations_per_cm": [2427, 2441], "bonded_neighbours_Å": {"Se73": "H75 1.46, H74 1.46", "H74": "Se73 1.46"}, "bader_charges_e": {"Se73": 0.15, "H74": -0.08}, "homo_lumo_gap_eV": {"r²SCAN+rVV10": 5.63, "HSE06-D3(BJ)": 5.88}}, {"state": "the adsorbed complex", "is": "a minimum off the path, the lowest that was found with the gas whole, which may lie at another site", "energy_eV": -0.84, "lengths_Å": {"Se73–H74": 1.5, "Se73–In8": 2.86, "H75–As11": 2.49}, "stiff_vibrations_per_cm": [2009, 2060], "bonded_neighbours_Å": {"In8": "As20 2.62, As4 2.64, As5 2.64, Se73 2.86", "As11": "In2 2.61, In3 2.62, In23 2.66", "Se73": "H74 1.50, H75 1.50, In8 2.86", "H74": "Se73 1.50", "H75": "Se73 1.50"}, "bader_charges_e": {"In8": 0.8, "As11": -0.73, "Se73": 0.03, "H74": 0.0, "H75": 0.0, "sum over the atoms from the gas": 0.03}, "gap_eV": {"r²SCAN+rVV10": 1.82, "HSE06-D3(BJ)": 2.17}, "dipole_e_Å": 0.24}, {"state": "the path's start", "is": "a minimum", "energy_eV": -0.77, "lengths_Å": {"Se73–In8": 2.9, "H74–As4": 3.61, "Se73–H74": 1.47}}, {"state": "the saddle", "is": "a saddle", "energy_eV": -0.07, "lengths_Å": {"Se73–In8": 2.72, "H74–As4": 1.72, "Se73–H74": 1.95}, "angles_deg": {"H74–Se73–In8": 68, "Se73–H74–As4": 137}, "imaginary_wavenumber_per_cm": 648, "stiff_vibrations_per_cm": [2375], "bonded_neighbours_Å": {"As4": "H74 1.72, In7 2.60, In16 2.65, In8 2.66", "In8": "As20 2.60, As5 2.62, As4 2.66, Se73 2.72", "Se73": "H75 1.47, In8 2.72", "H74": "As4 1.72"}, "bader_charges_e": {"As4": -0.67, "In8": 0.85, "Se73": -0.2, "H74": 0.04, "sum over the atoms from the gas": -0.24}, "gap_eV": {"r²SCAN+rVV10": 1.83, "HSE06-D3(BJ)": 2.17}, "dipole_e_Å": 0.04}, {"state": "the path's end", "is": "a minimum", "energy_eV": -1.07, "lengths_Å": {"Se73–In8": 2.55, "H74–As4": 1.51, "Se73–H74": 4.61}, "stiff_vibrations_per_cm": [2180, 2301], "bonded_neighbours_Å": {"As4": "H74 1.51, In7 2.63, In16 2.66, In8 2.75", "In8": "Se73 2.55, As5 2.62, As20 2.65, As4 2.75", "Se73": "H75 1.47, In8 2.55", "H74": "As4 1.51"}, "bader_charges_e": {"As4": -0.34, "In8": 0.9, "Se73": -0.36, "H74": -0.21, "sum over the atoms from the gas": -0.65}, "gap_eV": {"r²SCAN+rVV10": 1.79, "HSE06-D3(BJ)": 2.17}, "dipole_e_Å": -0.08}]}, "structures": {"about": "Positions in Å of the reacting groups and the atoms that hold them, with the vacuum along +z. The slab is periodic in its plane, so two bonded atoms may be printed a cell apart. The minima and saddles are r²SCAN+rVV10's.", "the path's start": "As4 2.16 4.27 16.29; As5 6.44 4.27 16.29; In7 0.00 5.53 15.56; In8 4.30 5.71 15.74; In16 2.16 2.99 13.99; As20 4.30 7.50 13.83; Se73 4.30 7.58 17.96; H74 3.17 6.87 18.58; H75 3.36 8.57 17.32", "the saddle": "As4 2.18 4.46 15.98; As5 6.45 4.26 16.29; In7 -0.10 5.62 15.51; In8 4.44 5.86 15.78; In16 2.14 2.81 13.91; As20 4.34 7.57 13.84; Se73 3.69 6.41 18.34; H74 2.64 4.97 17.56; H75 2.66 7.35 17.88", "the path's end": "As4 2.21 4.61 15.84; As5 6.47 4.19 16.32; In7 -0.19 5.63 15.54; In8 4.58 5.98 16.09; In16 2.17 2.90 13.81; As20 4.32 7.46 13.90; Se73 4.41 7.39 18.21; H74 2.02 3.64 16.99; H75 3.49 8.34 17.56"}, "run_times": ["relaxations with the learned potential PET-MAD and D3(BJ) (72 atoms): 22 s on 8 vCPUs (AMD EPYC).", "search for the step's paths with the learned potential PET-MAD and D3(BJ) (75 atoms): 1,300 s on 16 vCPUs (AMD EPYC).", "r²SCAN+rVV10 relaxation in our DFT code, with the learned potential PET-MAD choosing the steps, 4 runs (72 to 75 atoms): 71 to 102 s each on 16 vCPUs (AMD EPYC, Intel Xeon).", "r²SCAN+rVV10 single point in our DFT code, with a search for lower electronic states, 7 runs (72 to 75 atoms): 145 to 298 s each on 16 vCPUs (AMD EPYC, AMD EPYC 9755, Intel Xeon, Intel Xeon 6975P-C, Intel Xeon Platinum 8488C).", "r²SCAN+rVV10 relaxation of a molecule in our DFT code, with the learned potential PET-MAD choosing the steps (3 atoms): 20 s on 8 vCPUs (AMD EPYC).", "r²SCAN+rVV10 single point of a molecule in our DFT code, with a search for lower electronic states (3 atoms): 17 s on 8 vCPUs (AMD EPYC).", "r²SCAN+rVV10 search for saddles and their ends in our DFT code, with the learned potential PET-MAD choosing the steps (75 atoms): 1,134 s on 16 vCPUs (Intel Xeon).", "rev-vdW-DF2 single point of a molecule in our DFT code, with a search for lower electronic states (3 atoms): 12 s on 8 vCPUs (AMD EPYC).", "RPBE single point of a molecule in our DFT code, with a search for lower electronic states (3 atoms): 6 s on 8 vCPUs (AMD EPYC).", "HSE06-D3(BJ) single point of a molecule in our DFT code, with a search for lower electronic states (3 atoms): 12 s on 8 vCPUs (AMD EPYC).", "ωB97M-V single point of a molecule in our DFT code, with a search for lower electronic states (3 atoms): 125 s on 8 vCPUs (Intel Xeon).", "rev-vdW-DF2 single point in our DFT code, with a search for lower electronic states (72 atoms): 132 s on 16 vCPUs (AMD EPYC 9755).", "RPBE single point in our DFT code, with a search for lower electronic states (72 atoms): 131 s on 16 vCPUs (Intel Xeon).", "HSE06-D3(BJ) single point in our DFT code, with a search for lower electronic states (72 atoms): 23 s on one H100.", "ωB97M-V single point in our DFT code, with a search for lower electronic states (72 atoms): 67 s on one H100.", "rev-vdW-DF2 single points on 3 structures in our DFT code, with a search for lower electronic states (75 atoms): 432 s on 16 vCPUs (AMD EPYC 9755).", "RPBE single points on 3 structures in our DFT code, with a search for lower electronic states (75 atoms): 298 s on 16 vCPUs (Intel Xeon 6975P-C).", "HSE06-D3(BJ) single points on 3 structures in our DFT code, with a search for lower electronic states (75 atoms): 74 s on one H100.", "ωB97M-V single points on 3 structures in our DFT code, with a search for lower electronic states (75 atoms): 217 s on one H100.", "r²SCAN+rVV10 force constants by finite differences in our DFT code, 4 runs (72 to 75 atoms): 574 to 2,007 s each on 16 vCPUs (AMD EPYC, Intel Xeon 6975P-C).", "r²SCAN+rVV10 force constants by finite differences in our DFT code (3 atoms): 35 s on 8 vCPUs (AMD EPYC)."]}